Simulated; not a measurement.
{"formula": "SbSF", "space_group": "Pnma", "property": "Bader charges", "method": {"name": "r²SCAN+rVV10, with Bader's analysis of the density", "program": "our DFT code", "known_error": "In our tests on over 100 crystals, our DFT code's and VASP's mean charges of an element differed by 0.01 e in the median, and by about 0.3 e at most, in perchlorates, where our DFT code's match a calculation with all the electrons."}, "notes": ["A Bader charge is not an oxidation state: in a salt it's usually smaller, and in an alloy it also counts how the atoms share the space.", "Our own script averages the atoms' charges, and gives any maximum of the density on a bond between two like atoms of a non-metal or metalloid to those atoms.", "The values leave out spin–orbit coupling.", "The remaining notes are on the crystal's structure and ground state.", "The gap in r²SCAN+rVV10 is typically 20 to 30% too narrow, by our tests."], "structure": {"cell": {"a": 5.779, "b": 3.716, "c": 10.72}, "sites": [["Sb", "4c", 0.148, 0.25, 0.132], ["S", "4c", 0.2527, 0.25, 0.4627], ["F", "4c", 0.008, 0.25, 0.7752]], "relaxed_in": "r²SCAN+rVV10", "starting_structure": "a calculated one from the Open Quantum Materials Database"}, "values": {"mean_charges_e": {"Sb": 1.61, "S": -0.83, "F": -0.79}, "mean_basin_volumes_Å3": {"Sb": 19.0, "S": 25.0, "F": 13.5}}, "ground_state": {"method": "r²SCAN+rVV10", "program": "our DFT code", "energy_above_hull_meV_per_atom": 78, "magnetic_order": "none"}, "run_times": {"this_property": ["Our DFT code, r²SCAN+rVV10 single point with Bader charges (12 atoms, 180 k-points): 19 s on 4 vCPUs (AMD EPYC)."]}}